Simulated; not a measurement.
{"series": "The electrode's outermost N site at interface 1, in a stack of amorphous Ta₂O₅ between TiN(001) electrodes, by what takes it", "what_changes": "what takes it", "about": "These values are gathered from the members' own records, and the series may have further members that aren't given here. A pair of members is compared in the methods that have both. The methods disagree on it if two put it in opposite orders, each by more than any stated margin, and it's otherwise too close to tell if one is within that margin. Signs are counted likewise. A percentage is null where the mean size is within the margin. Agreement between methods doesn't show that they're right.", "quantities": [{"quantity": "the formation energy at the electrode's Fermi level, with atoms from their elements, in eV", "methods_and_checks": ["Plane-wave PAW DFT, with waves that fade out about a cutoff of 510 eV and end at 561, a shifted 2×2×1 k-mesh and 0.2 eV of Gaussian smearing, extrapolated to none. The meta-GGA r²SCAN relaxed all the atoms, and so did the screened hybrid HSE06 for a defect that was put over 3.5 Å into the oxide. The other values, with the meta-GGA LAK's and the GGA PBEsol's, are single points on r²SCAN's structures. Each functional's last run had a search for lower electronic states, and a free spin unless a note says otherwise. A hybrid gives the oxide the widest gap of these, and is the least suited to the metal. Against 10 measured barriers for electrons, in stacks with stoichiometric interfaces, HSE06 was 1.34 eV off on average (42% of their size), mostly too low. That failed our check, as it did no better between like cases than predicting no change. Against 8 measured barriers for electrons, in stacks with oxidised interfaces, HSE06 was 0.80 eV off on average (25% of their size), mostly too low. That failed our check, as it did no better between like cases than predicting no change. A defect's shift of the barrier had the measured sign in 9 of 9 cases in HSE06, as a median over sites, though 7 of those medians were under 0.1 eV. No formation energy or size of a shift was checked. The cell is neutral, so any charge on the defect comes from the electrodes, whose Fermi level sets it. Every value is for this cell's 8.6 × 10¹³ defects per cm², with no correction to a lone defect. Inside the oxide that density favours smaller charges, lowers a positive defect's levels and raises a negative one's. No value has vibrations or temperature. The site lies in the electrode's outer plane at interface 1, where N122 had five Ti and one Ta."], "members": [{"member": "O", "note": "In HSE06, LAK, r²SCAN and PBEsol the oxide's inner atoms hold a little charge at the Fermi level, in the tails of the electrode's states or in states of their own.", "HSE06": -1.66, "LAK": -1.69, "r²SCAN": -1.73, "PBEsol": -1.66}, {"member": "a vacancy", "note": "In HSE06, LAK, r²SCAN and PBEsol the oxide's inner atoms hold a little charge at the Fermi level, in the tails of the electrode's states or in states of their own.", "HSE06": 3.16, "LAK": 3.34, "r²SCAN": 3.49, "PBEsol": 3.27}], "agreement": {"margin": 0.05, "all methods": {"on_each_member's_sign": {"agree": 2, "disagree": 0}, "on_each_pair's_order": {"agree": 1, "disagree": 0}}, "LAK against HSE06": {"on_each_member's_sign": {"agree": 2, "disagree": 0}, "on_each_pair's_order": {"agree": 1, "disagree": 0}, "mean_difference": 0.075, "mean_absolute_difference_as_percent_of_the_mean_size": 4.4, "mean_absolute_difference_in_changes_between_members_as_percent_of_their_mean_size": 4.4}, "r²SCAN against HSE06": {"on_each_member's_sign": {"agree": 2, "disagree": 0}, "on_each_pair's_order": {"agree": 1, "disagree": 0}, "mean_difference": 0.13, "mean_absolute_difference_as_percent_of_the_mean_size": 8.3, "mean_absolute_difference_in_changes_between_members_as_percent_of_their_mean_size": 8.3}, "PBEsol against HSE06": {"on_each_member's_sign": {"agree": 2, "disagree": 0}, "on_each_pair's_order": {"agree": 1, "disagree": 0}, "mean_difference": 0.055, "mean_absolute_difference_as_percent_of_the_mean_size": 2.3, "mean_absolute_difference_in_changes_between_members_as_percent_of_their_mean_size": 2.3}}}, {"quantity": "the shift of the electron barrier at the nearer interface, in eV", "methods_and_checks": ["Plane-wave PAW DFT, with waves that fade out about a cutoff of 510 eV and end at 561, a shifted 2×2×1 k-mesh and 0.2 eV of Gaussian smearing, extrapolated to none. The meta-GGA r²SCAN relaxed all the atoms, and so did the screened hybrid HSE06 for a defect that was put over 3.5 Å into the oxide. The other values, with the meta-GGA LAK's and the GGA PBEsol's, are single points on r²SCAN's structures. Each functional's last run had a search for lower electronic states, and a free spin unless a note says otherwise. A hybrid gives the oxide the widest gap of these, and is the least suited to the metal. Against 10 measured barriers for electrons, in stacks with stoichiometric interfaces, HSE06 was 1.34 eV off on average (42% of their size), mostly too low. That failed our check, as it did no better between like cases than predicting no change. Against 8 measured barriers for electrons, in stacks with oxidised interfaces, HSE06 was 0.80 eV off on average (25% of their size), mostly too low. That failed our check, as it did no better between like cases than predicting no change. A defect's shift of the barrier had the measured sign in 9 of 9 cases in HSE06, as a median over sites, though 7 of those medians were under 0.1 eV. No formation energy or size of a shift was checked. The cell is neutral, so any charge on the defect comes from the electrodes, whose Fermi level sets it. Every value is for this cell's 8.6 × 10¹³ defects per cm², with no correction to a lone defect. Inside the oxide that density favours smaller charges, lowers a positive defect's levels and raises a negative one's. No value has vibrations or temperature. The site lies in the electrode's outer plane at interface 1, where N122 had five Ti and one Ta."], "members": [{"member": "O", "note": "In HSE06, LAK, r²SCAN and PBEsol the oxide's inner atoms hold a little charge at the Fermi level, in the tails of the electrode's states or in states of their own.", "HSE06": -0.21, "LAK": -0.17, "r²SCAN": -0.15, "PBEsol": -0.13}, {"member": "a vacancy", "note": "In HSE06, LAK, r²SCAN and PBEsol the oxide's inner atoms hold a little charge at the Fermi level, in the tails of the electrode's states or in states of their own.", "HSE06": -0.01, "LAK": 0.0, "r²SCAN": -0.01, "PBEsol": -0.01}], "agreement": {"margin": 0.02, "all methods": {"on_each_member's_sign": {"agree": 1, "disagree": 0, "too_close_to_tell": 1}, "on_each_pair's_order": {"agree": 1, "disagree": 0}}, "LAK against HSE06": {"on_each_member's_sign": {"agree": 1, "disagree": 0, "too_close_to_tell": 1}, "on_each_pair's_order": {"agree": 1, "disagree": 0}, "mean_difference": 0.025, "mean_absolute_difference_as_percent_of_the_mean_size": 22.7, "mean_absolute_difference_in_changes_between_members_as_percent_of_their_mean_size": 15.0}, "r²SCAN against HSE06": {"on_each_member's_sign": {"agree": 1, "disagree": 0, "too_close_to_tell": 1}, "on_each_pair's_order": {"agree": 1, "disagree": 0}, "mean_difference": 0.03, "mean_absolute_difference_as_percent_of_the_mean_size": 27.3, "mean_absolute_difference_in_changes_between_members_as_percent_of_their_mean_size": 30.0}, "PBEsol against HSE06": {"on_each_member's_sign": {"agree": 1, "disagree": 0, "too_close_to_tell": 1}, "on_each_pair's_order": {"agree": 1, "disagree": 0}, "mean_difference": 0.04, "mean_absolute_difference_as_percent_of_the_mean_size": 36.4, "mean_absolute_difference_in_changes_between_members_as_percent_of_their_mean_size": 40.0}}}]}